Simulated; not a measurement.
{"formula": "ZrCu", "space_group": "Pm-3m", "property": "plasma frequency and Fermi velocity", "method": {"name": "r²SCAN", "program": "The DFT code and BoltzTraP2 26.3.1", "known_error": "In our tests on 28 metals, its plasma frequencies missed the measured ones by 13% in the median and were mostly too high, most of all in the magnets Fe and FeSn, at 1.7 and 2.6 times the measured."}, "notes": ["BoltzTraP2 interpolated the bands from 204 irreducible k-points. The sums over the Fermi surface are at 300 K, without spin–orbit coupling. The plasma frequency is Drude's, unscreened. All electrons are taken to have one mean free path λ, which isn't calculated. Correlations that make electrons heavier are left out.", "These are the figures of the magnetic order that is given, and can change much with that order.", "The remaining notes are on the crystal's structure and ground state.", "A real form can lie above another if it is made at high pressure or temperature. DFT can also misrank two forms, as r²SCAN puts rutile above anatase, and hcp Co above bcc.", "r²SCAN can give a metal moments that are too large, or that the real one lacks, and can choose the wrong order."], "values": {"plasma_frequency_eV": 4.52, "rms_fermi_velocity_1e5_m_per_s": 5.12, "resistivity_times_mean_free_path_1e-16_ohm_m2": 13.0, "spin_polarisation_of_current_percent": -46}, "structure": {"cell": {"a": 3.262}, "sites": [["Zr", "1a", 0, 0, 0], ["Cu", "1b", 0.5, 0.5, 0.5]], "relaxed_in": "r²SCAN", "starting_structure": "a calculated one from the Materials Project"}, "ground_state": {"method": "r²SCAN", "program": "dft", "energy_above_hull_meV_per_atom": 46, "magnetic_order": "ferromagnetic"}, "notes_on_the_results": {"notes": ["The mean plasma frequency is 2.36 eV for the majority spin and 3.86 eV for the minority spin, which add in squares. In these sums the two spins have 0.25 and 0.27 states per eV and atom, with root-mean-square velocities of 3.83 and 6.09 × 10⁵ m/s. With one relaxation time, the current's spin polarisation is 46%, in favour of the minority spin.", "The remaining notes are on the crystal's structure and ground state.", "Another structure of this formula, one from the Materials Project in space group Cm, lies 25 meV per atom below the crystal."]}, "run_times": {"this_property": ["r²SCAN single point with band energies, 3 runs (2 atoms, 6,912 k-points, spin-polarised): from 11 s (bands at 85 k-points) to 14 s (bands at 320 k-points) on 4 vCPUs (AMD EPYC), summing to 38 s.", "BoltzTraP2, band interpolation and Boltzmann transport, 2 runs (2 atoms, 5 bands): 11 s (204 irreducible k-points) and 12 s (85 irreducible k-points) on 4 vCPUs (AMD EPYC).", "Together these used 4.1 vCPU-minutes."]}}